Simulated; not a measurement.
{"property": "formation energy and charge levels of a defect in a 2D semiconductor or insulator", "host": "monolayer PtS₂ (1T)", "formula": "PtS2", "defect": "Pt on a site of S", "symbol": "Pt_S", "series": ["Atoms on a site of S, in monolayer PtS₂, with what is put in changing", "Monolayers with Pt on the site of an anion, with the host changing"], "method": "Plane-wave PAW DFT in our DFT code, on a free-standing monolayer that repeats only in its plane, with no symmetry and no vibrations. r²SCAN+rVV10 made 70 rough relaxations in a cell of 36 sites at one k-point, from different sites, remade bonds, random moves and net spins, and from the lowest neutral shapes among 120 relaxations in the learned potential PET-MAD and in another. r²SCAN+rVV10 relaxed the lowest few at each charge in the main cell of 75 sites at Γ, and HSE06, which has no dispersion here, relaxed the lowest few of those, and each charge's shape at the next. r²SCAN+rVV10 also tried HSE06's lowest. rev-vdW-DF2 relaxed only r²SCAN+rVV10's lowest, or failing that HSE06's. Each of these three functionals has its own lattice, which is held. Forces were brought under 0.025 eV/Å. The charges from −2 to +2 were tried. The screened hybrid is a single point on HSE06's structure. It is r²SCAN with a share of exact exchange that follows the sheet's calculated screening, from 7% at short range to 100% at long range. Spin–orbit coupling is only in the values that name it, which are single points with any moment along the normal. Each listed charge's lowest state in the main cell was tested by our DFT code's search for lower electronic states. A charged cell is corrected to a lone defect by our own form of the dielectric-slab correction (after Komsa and others, Phys. Rev. X 4, 031044), with r²SCAN+rVV10's static polarisabilities and the far atoms' potentials.", "lab_check_and_known_error": "This kind missed its lab check for levels, sites and ionisation energies, and passed it for the type of doping. The levels were measured by tunnelling in Mo and W dichalcogenides on substrates, while these sheets are free, and are themselves uncertain by 0.1 to 0.35 eV. With spin–orbit shifts added, HSE06's one-electron levels missed 21 measured depths by 0.30 eV on average (14% of the gap, against a mark of 10%), mostly by being shallower, and ordered 87% of clearly different pairs rightly. Its charge transition levels missed 12 by 0.29 eV (15%), the screened hybrid's by 0.27 (14%), and both ordered only 55% rightly. HSE06 had the measured type of doping in 24 of 26 cases, and the site, shape or spin in 10 of 14, some of them measured on thicker crystals, and two hosts' ionisation energies missed by 3% on average. Before doubtful measurements were set aside those were 25 of 29, 10 of 15 and, for three hosts, 6%. No formation energy was checked against a measurement. In r²SCAN+rVV10, and mostly in Mo and W dichalcogenides, a cell about twice as large moved formation energies and levels by 0.02 eV on average (under 1% of the mean energy or gap), though a shallow carrier's can move by 0.2. In that functional VASP repeated 49 formation energies to 0.02 eV on average (0.7% of their mean size), and 99 levels to under 0.01 eV (0.3% of the gap). In 59 cases from across this kind, a search with three times the starts found an HSE06 state that was over 0.1 eV lower (4% of a typical gap) at 10 of 195 charges, by up to 0.85 eV, though at none in a Mo or W dichalcogenide.", "definitions": "A defect counts as named while its guests stay near their sites and no other atom leaves its own by most of a bond. Other defects of the same atoms, such as swaps, weren't searched in full. Charge transition levels are thermodynamic, between the lowest shapes and spins found at each charge, and include the weakly screened energy of charging a sheet in vacuum. Of the band gaps, only the screened hybrid's and G₀W₀'s have that energy too, so a level just beyond another method's edge (a negative depth) can be inside a free sheet's gap. The screened hybrid's depths can be a few tenths of an eV too large, as its gap is mostly wider than G₀W₀'s and lacks spin–orbit coupling. A substrate or a dielectric would narrow the gap, and make donors and acceptors shallower. A carrier spreads over the cell if its mean weight on the outer half of the atoms is over 60% of that on all. A charge that is only such a carrier isn't counted, and a method that doesn't hold a charge has no value for its levels. A defect that is positive at mid-gap acts as a donor, and one that is negative as an acceptor, while a neutral one may still be a deep trap. There two charges are given where a level lies within 0.1 eV, and a neutral defect's spread carrier counts as given up. The screening length is 2π times the in-plane polarisability. One-electron levels are Kohn–Sham eigenvalues above that method's valence band, aligned by the far atoms with no charge correction. They're among the ten bands on either side of the last filled one, less those that spread over the cell. Without spin or spin–orbit coupling each holds two electrons. HSE06's solid reservoirs have r²SCAN+rVV10's cells, which are scaled to its own minimum unless they hold layers, chains or molecules. In a limit that is rich in one of the host's elements, the monolayer sets the other's, and no further compound is considered. A method in which the monolayer is unstable against its elements has no such limits. Heights count from the bent sheet, and nearest atoms are in Å from the defect's middle, with z along the normal. Moments are Hirshfeld's. A small v is a vacancy.", "notes": ["HSE06 suits metals poorly, so its formation energies that rest on metallic Pt are less sure, though the levels don't rest on that. In HSE06, r²SCAN+rVV10 and rev-vdW-DF2 that metal has a cohesion of about 4.9, 6.1 and 5.9 eV an atom.", "In HSE06 the level to the charge +2 lies well inside the valence band, and isn't listed.", "In HSE06 the level to the charge -2 lies well inside the conduction band, and isn't listed.", "In the screened hybrid the charge +1 is stable over less than 0.15 eV, which is within the method's error.", "In the screened hybrid the charge -1 is stable over less than 0.15 eV, which is within the method's error."], "host_values": {"lattice_constants_Å": {"HSE06": [3.525], "r²SCAN+rVV10": [3.524], "rev-vdW-DF2": [3.551]}, "bonds_in_HSE06_Å": {"Pt–S": [2.38]}, "band_gap_eV": {"HSE06": 2.69, "screened hybrid": 3.16, "r²SCAN+rVV10": 2.06, "rev-vdW-DF2": 1.76, "r²SCAN+rVV10 with spin–orbit coupling": 2.02, "G₀W₀ from r²SCAN, on HSE06's structure": 3.03}, "valence_band_from_the_vacuum_eV": {"HSE06": -7.02, "screened hybrid": -7.26, "r²SCAN+rVV10": -6.68, "rev-vdW-DF2": -6.56, "r²SCAN+rVV10 with spin–orbit coupling": -6.6}, "static_screening_length_in_r²SCAN+rVV10_Å": 37.1, "carriers_trapped_by_the_perfect_sheet": {"about": "In the same cells and methods, the sheet with no defect was searched for a pair of holes or of electrons that traps itself, from joined atoms and broken bonds, and in HSE06 for a single carrier, from a few distortions. A positive depth means that they are lower trapped than in the band, and a negative one that the state is metastable. No barrier to trapping was calculated, and none of this was checked against a measurement.", "states": [{"carriers": "an electron", "structure_in_HSE06": "No bond is made or broken. The largest moment is 0.37 μB, on Pt.", "transition": "(0/-1)", "below_the_conduction_band_eV": {"HSE06": -0.29, "screened hybrid": 0.0}}, {"carriers": "a hole", "structure_in_HSE06": "No bond is made or broken. The largest moment is 0.27 μB, on S.", "transition": "(+1/0)", "above_the_valence_band_eV": {"HSE06": -0.38}}]}, "formation_energy_eV_per_formula_unit": {"HSE06": -1.43, "r²SCAN+rVV10": -1.1, "rev-vdW-DF2": -0.99}}, "formation_energy_when_neutral_eV": {"caution": "Some of these results are doubtful; see the notes after them.", "from fcc Pt and α-S": {"HSE06": 1.78, "r²SCAN+rVV10": 2.13, "rev-vdW-DF2": 2.0}, "Pt-rich": {"HSE06": 1.06, "r²SCAN+rVV10": 1.58, "rev-vdW-DF2": 1.5}, "S-rich": {"HSE06": 3.21, "r²SCAN+rVV10": 3.23, "rev-vdW-DF2": 2.99}, "notes_on_the_results": {"caution": ["The defect overlaps its images, so this value depends on the cell's size. In r²SCAN+rVV10 it moves by +0.13 eV from Γ to the zone's boundary."]}}, "charge_with_the_Fermi_level_at_mid_gap": {"HSE06": "0", "screened hybrid": "0", "r²SCAN+rVV10": "0", "rev-vdW-DF2": "0"}, "charges_stable_within_the_gap": {"HSE06": [0], "screened hybrid": [1, 0, -1]}, "charge_transition_levels": [{"transition": "(+1/0)", "from_the_vacuum_eV": {"HSE06": -7.18, "screened hybrid": -7.16}, "above_the_valence_band_eV": {"HSE06": -0.16, "screened hybrid": 0.11}, "below_the_conduction_band_eV": {"HSE06": 2.85, "screened hybrid": 3.05}}, {"transition": "(0/-1)", "from_the_vacuum_eV": {"HSE06": -4.24, "screened hybrid": -4.26, "r²SCAN+rVV10": -4.26, "r²SCAN+rVV10 with spin–orbit coupling": -4.29}, "above_the_valence_band_eV": {"HSE06": 2.78, "screened hybrid": 3.0, "r²SCAN+rVV10": 2.42, "r²SCAN+rVV10 with spin–orbit coupling": 2.31}, "below_the_conduction_band_eV": {"HSE06": -0.09, "screened hybrid": 0.16, "r²SCAN+rVV10": -0.35, "r²SCAN+rVV10 with spin–orbit coupling": -0.29}, "notes_on_the_results": {"caution": ["In HSE06 and the screened hybrid the perfect sheet's own level for trapped electrons is deeper than this one or within 0.2 eV of it, so in this step the defect holds them little better, if at all."]}}], "agreement_of_the_methods": "HSE06, r²SCAN+rVV10 and rev-vdW-DF2 agree on the sign of the formation energy from the elements, and span 0.35 eV, or 16% of the largest. HSE06, screened hybrid, r²SCAN+rVV10 and rev-vdW-DF2 agree on its charge at mid-gap. From the vacuum, the 2 functionals' (+1/0) levels span 0.02 eV, or 1% of HSE06's gap. From the vacuum, the 3 functionals' (0/-1) levels span 0.02 eV, or 1% of HSE06's gap.", "states": [{"charge": 1, "method": "HSE06", "net_spin_μB": 1, "structure": "One Pt lies 0.25 Å outwards from a site of S, with 3 Pt at 2.55 Å.", "largest_moments_μB": ["S 0.10", "S 0.10", "S 0.10", "S 0.08", "S 0.08", "S 0.08"], "Bader_charges_e": ["Pt +0.03"], "one_electron_levels_in_the_gap_eV": {"HSE06": ["2.52 (×2): up, empty, 57% on Pt, 43% on S", "0.36: down, empty, 77% on S, 23% on Pt", "2.58 (×2): down, empty, 54% on Pt, 46% on S"]}, "charge_correction_eV": 0.83, "nearest_atoms": ["Pt 0.00 0.00 1.45", "Pt 0.00 -2.05 -0.07", "Pt -1.78 1.03 -0.07", "Pt 1.78 1.03 -0.07", "S 1.76 -1.02 -1.23", "S 0.00 2.03 -1.23", "S -1.76 -1.02 -1.23", "S -1.75 3.03 1.19", "S 1.75 3.03 1.19", "S 1.75 -3.03 1.19", "S 3.50 0.00 1.19", "S -1.75 -3.03 1.19", "S -3.50 0.00 1.19"]}, {"charge": 0, "method": "HSE06", "net_spin_μB": 0, "structure": "One Pt lies 0.26 Å outwards from a site of S, with 3 Pt at 2.54 Å.", "Bader_charges_e": ["Pt -0.04"], "one_electron_levels_in_the_gap_eV": {"HSE06": ["0.10: filled, 77% on S, 24% on Pt", "2.67 (×2): empty, 53% on Pt, 47% on S"], "r²SCAN+rVV10 with spin–orbit coupling": ["0.20 (×2): filled", "1.89 (×2): empty"]}, "nearest_atoms": ["Pt 0.00 0.00 1.49", "Pt -1.77 1.02 -0.01", "Pt 1.77 1.02 -0.01", "Pt 0.00 -2.04 -0.01", "S 0.00 2.02 -1.21", "S 1.75 -1.01 -1.21", "S -1.75 -1.01 -1.21", "S -1.76 3.04 1.23", "S 1.76 -3.04 1.23", "S 1.76 3.04 1.23", "S -1.76 -3.04 1.23", "S -3.51 0.00 1.23", "S 3.51 0.00 1.23"]}, {"charge": -1, "method": "HSE06", "net_spin_μB": 1, "structure": "One Pt lies 0.30 Å outwards and 0.09 Å sideways from a site of S, with 3 Pt at 2.53 (×2) and 2.62 Å.", "largest_moments_μB": ["Pt 0.28", "Pt 0.27", "S 0.18"], "Bader_charges_e": ["Pt -0.06"], "one_electron_levels_in_the_gap_eV": {"HSE06": ["0.04: up, filled, 61% on S, 39% on Pt", "0.07: up, filled, 69% on S, 31% on Pt", "0.19: up, filled, 76% on S, 24% on Pt", "1.98: up, filled, 56% on Pt, 44% on S", "0.02: down, filled, 65% on S, 35% on Pt", "0.10 (×2): down, filled, 61% on S, 39% on Pt", "0.37: down, filled, 68% on S, 32% on Pt"], "r²SCAN+rVV10 with spin–orbit coupling": ["0.04 (×4): filled", "0.08 (×2): filled", "0.12: filled", "0.18: filled", "0.47 (×2): filled", "1.82: filled"]}, "charge_correction_eV": 0.77, "nearest_atoms": ["Pt 0.00 0.00 1.52", "Pt 1.83 1.06 -0.02", "Pt 0.05 -2.02 -0.01", "Pt -1.72 1.05 -0.01", "S 1.80 -0.97 -1.20", "S 0.06 2.04 -1.20", "S -1.69 -0.97 -1.19", "S -1.70 -3.01 1.24", "S -3.46 0.03 1.24", "S -1.68 3.08 1.22", "S 1.83 -3.00 1.22", "S 3.60 0.07 1.18", "S 1.85 3.08 1.18"]}], "run_times": ["r²SCAN+rVV10 single point in our DFT code (36 atoms): 13 s on 4 vCPUs (AMD EPYC).", "r²SCAN+rVV10 rough relaxations of the search, up to eight in turn, in our DFT code, 15 runs (36 atoms): 36 to 759 s each on 4 vCPUs (AMD EPYC, Intel Xeon).", "relaxations with a learned potential, and not DFT (36 atoms): 3 s on one shared H100.", "relaxations with the learned potential PET-MAD, and not DFT (36 atoms): 47 s on 16 vCPUs (Intel Xeon).", "r²SCAN+rVV10 single point in our DFT code, 6 runs (75 atoms): 21 to 58 s each on 16 vCPUs (AMD EPYC, Intel Xeon).", "r²SCAN+rVV10 relaxation in our DFT code, 11 runs (75 atoms): 36 to 286 s each on 16 vCPUs (AMD EPYC, Intel Xeon).", "HSE06 single point in our DFT code (75 atoms): 12 s on one H200.", "HSE06 relaxation in our DFT code, 5 runs (75 atoms): 9 to 17 s each on one H200.", "HSE06 relaxation in our DFT code, 6 runs (75 atoms): 93 to 574 s each on 16 vCPUs (AMD EPYC, Intel Xeon).", "HSE06 relaxation in our DFT code (75 atoms): 14 s on one H100.", "HSE06 search for a lower electronic state in our DFT code, 3 runs (75 atoms): 331 to 1,736 s each on 32 vCPUs (Intel Xeon).", "r²SCAN+rVV10 search for a lower electronic state in our DFT code, 4 runs (75 atoms): 149 to 254 s each on 16 vCPUs (AMD EPYC, Intel Xeon).", "screened hybrid single point in our DFT code (75 atoms): 20 s on one H200.", "screened hybrid single point with a search for a lower electronic state in our DFT code, 2 runs (75 atoms): 422 to 525 s each on 32 vCPUs (AMD EPYC).", "rev-vdW-DF2 single point in our DFT code (75 atoms): 12 s on 16 vCPUs (AMD EPYC).", "rev-vdW-DF2 relaxation with a search for a lower electronic state in our DFT code, 5 runs (75 atoms): 37 to 105 s each on 16 vCPUs (AMD EPYC, Intel Xeon).", "r²SCAN+rVV10 spin–orbit single point in our DFT code (75 atoms): 12 s on one H200.", "r²SCAN+rVV10 spin–orbit single point with a search for a lower electronic state in our DFT code, 2 runs (75 atoms): 122 to 130 s each on 32 vCPUs (AMD EPYC).", "HSE06 search for a lower electronic state in our DFT code, 3 runs (75 atoms): 23 to 33 s each on one H200.", "screened hybrid single point with a search for a lower electronic state in our DFT code, 3 runs (75 atoms): 28 to 61 s each on one H200.", "r²SCAN+rVV10 spin–orbit single point with a search for a lower electronic state in our DFT code, 2 runs (75 atoms): 12 to 24 s each on one H200."]}